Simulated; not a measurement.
{"formula": "C13H8BrNO3S", "space_group": "P-1", "property": "electric field gradients and quadrupole couplings", "method": {"name": "r²SCAN+rVV10", "program": "dft", "known_error": "In our tests on 74 crystals, 83 quadrupole couplings of various elements lay typically 10% from the measured ones, and within 25% four times in five, though small ones can be far off."}, "notes": ["The gradients are for atoms at rest. Vzz is the tensor's principal value of largest size. A coupling is the size of eQVzz/h, for the isotope's tabulated quadrupole moment Q (Stone, IAEA, INDC(NDS)-0833, 2021). A site's number counts its element's sites in the structure's order.", "Our tests had no ²H, and no ¹⁴N in a molecule. Where water or a CH₃, NH₃ or NH₄ group turns, a measured coupling is an average, and can be far smaller."], "caution": "Some of these results are doubtful; see the notes after them.", "structure": {"cell": {"a": 4.703, "b": 10.355, "c": 12.59, "alpha": 82.96, "beta": 82.27, "gamma": 82.65}, "sites": [["C", "2i", 0.0154, 0.0043, 0.2846], ["C", "2i", 0.0303, 0.5381, 0.6875], ["C", "2i", 0.0509, 0.6101, 0.1499], ["C", "2i", 0.048, 0.0125, 0.8155], ["C", "2i", 0.0828, 0.4964, 0.7944], ["C", "2i", 0.1461, 0.5256, 0.3626], ["C", "2i", 0.1991, 0.1029, 0.2795], ["C", "2i", 0.2289, 0.6746, 0.1992], ["C", "2i", 0.2689, 0.6327, 0.3059], ["C", "2i", 0.267, 0.561, 0.8496], ["C", "2i", 0.2745, 0.1616, 0.176], ["C", "2i", 0.3876, 0.6707, 0.8095], ["C", "2i", 0.4333, 0.2709, 0.127], ["H", "2i", 0.0119, 0.6425, 0.0674], ["H", "2i", 0.0672, 0.0504, 0.6415], ["H", "2i", 0.1299, 0.6199, 0.6424], ["H", "2i", 0.1825, 0.0814, 0.8346], ["H", "2i", 0.1944, 0.4926, 0.4437], ["H", "2i", 0.3357, 0.7552, 0.1561], ["H", "2i", 0.31, 0.5155, 0.9292], ["H", "2i", 0.3541, 0.7194, 0.7304], ["O", "2i", 0.4133, 0.3108, 0.0313], ["O", "2i", 0.4294, 0.2091, 0.6906], ["O", "2i", 0.4565, 0.6698, 0.4579], ["N", "2i", 0.4445, 0.7022, 0.3611], ["S", "2i", 0.1127, 0.0904, 0.0853], ["Br", "2i", 0.3072, 0.1474, 0.4078]], "relaxed_in": "r²SCAN+rVV10", "starting_structure": "a measured one from the Crystallography Open Database"}, "values": {"sites": {"C1": {"Vzz_1e21_V_per_m2": 1.96, "asymmetry": 0.48}, "C2": {"Vzz_1e21_V_per_m2": 3.1, "asymmetry": 0.07}, "C3": {"Vzz_1e21_V_per_m2": 3.27, "asymmetry": 0.12}, "C4": {"Vzz_1e21_V_per_m2": -2.58, "asymmetry": 0.46}, "C5": {"Vzz_1e21_V_per_m2": 3.25, "asymmetry": 0.19}, "C6": {"Vzz_1e21_V_per_m2": 3.35, "asymmetry": 0.27}, "C7": {"Vzz_1e21_V_per_m2": -2.83, "asymmetry": 0.56}, "C8": {"Vzz_1e21_V_per_m2": 3.46, "asymmetry": 0.26}, "C9": {"Vzz_1e21_V_per_m2": -3.1, "asymmetry": 0.65}, "C10": {"Vzz_1e21_V_per_m2": 4.07, "asymmetry": 0.35}, "C11": {"Vzz_1e21_V_per_m2": 1.79, "asymmetry": 0.83}, "C12": {"Vzz_1e21_V_per_m2": 2.59, "asymmetry": 0.5}, "C13": {"Vzz_1e21_V_per_m2": 4.08, "asymmetry": 0.24}, "H1": {"Vzz_1e21_V_per_m2": 2.8, "asymmetry": 0.07, "isotope": "2H", "quadrupole_coupling_size_MHz": 0.193, "highest_NQR_line_MHz": 0.148}, "H2": {"Vzz_1e21_V_per_m2": 2.91, "asymmetry": 0.06, "isotope": "2H", "quadrupole_coupling_size_MHz": 0.201, "highest_NQR_line_MHz": 0.153}, "H3": {"Vzz_1e21_V_per_m2": 2.85, "asymmetry": 0.07, "isotope": "2H", "quadrupole_coupling_size_MHz": 0.197, "highest_NQR_line_MHz": 0.151}, "H4": {"Vzz_1e21_V_per_m2": 2.92, "asymmetry": 0.06, "isotope": "2H", "quadrupole_coupling_size_MHz": 0.202, "highest_NQR_line_MHz": 0.154}, "H5": {"Vzz_1e21_V_per_m2": 2.85, "asymmetry": 0.04, "isotope": "2H", "quadrupole_coupling_size_MHz": 0.197, "highest_NQR_line_MHz": 0.15}, "H6": {"Vzz_1e21_V_per_m2": 2.88, "asymmetry": 0.04, "isotope": "2H", "quadrupole_coupling_size_MHz": 0.199, "highest_NQR_line_MHz": 0.151}, "H7": {"Vzz_1e21_V_per_m2": 2.7, "asymmetry": 0.04, "isotope": "2H", "quadrupole_coupling_size_MHz": 0.186, "highest_NQR_line_MHz": 0.142}, "H8": {"Vzz_1e21_V_per_m2": 2.86, "asymmetry": 0.09, "isotope": "2H", "quadrupole_coupling_size_MHz": 0.197, "highest_NQR_line_MHz": 0.152}, "O1": {"Vzz_1e21_V_per_m2": -16.4, "asymmetry": 0.02, "isotope": "17O", "quadrupole_coupling_size_MHz": 10.2, "highest_NQR_line_MHz": 3.05}, "O2": {"Vzz_1e21_V_per_m2": -22.1, "asymmetry": 0.67, "isotope": "17O", "quadrupole_coupling_size_MHz": 13.7, "highest_NQR_line_MHz": 3.82}, "O3": {"Vzz_1e21_V_per_m2": -21.9, "asymmetry": 0.71, "isotope": "17O", "quadrupole_coupling_size_MHz": 13.6, "highest_NQR_line_MHz": 3.76}, "N": {"Vzz_1e21_V_per_m2": -2.46, "asymmetry": 0.12, "isotope": "14N", "quadrupole_coupling_size_MHz": 1.21, "highest_NQR_line_MHz": 0.946}, "S": {"Vzz_1e21_V_per_m2": 15.8, "asymmetry": 0.53, "isotope": "33S", "quadrupole_coupling_size_MHz": 26.5, "highest_NQR_line_MHz": 13.9}, "Br": {"Vzz_1e21_V_per_m2": 78.1, "asymmetry": 0.14, "Vzz_axis": "towards a neighbouring C", "isotope": "79Br", "quadrupole_coupling_size_MHz": 583, "highest_NQR_line_MHz": 293}}}, "ground_state": {"method": "r²SCAN+rVV10", "program": "dft", "energy_above_hull_meV_per_atom": 414, "magnetic_order": "none"}, "notes_on_the_results": {"notes": ["By Löwdin's projections, Br's p orbital along the axis of Vzz holds 1.17 electrons, and the two across it 1.93 each on average. These counts move charge from anions to cations, so they compare only between sites with like neighbours, and to about 0.03 electron. In our tests such counts followed large changes of a gradient, but not always those of about 10%.", "Where the asymmetry is near 1, Vzz's sign and axis say little.", "The remaining notes are on the crystal's structure and ground state.", "Its volume ends 8% smaller than in the measured structure from which it began. The calculation leaves out thermal and zero-point expansion.", "In our tests on crystals of molecules, so narrow a gap in r²SCAN+rVV10 was typically 25 to 40% narrower than HSE06's, which may itself be too narrow."]}, "run_times": {"this_property": ["r²SCAN+rVV10 single point with electric field gradients (54 atoms, 80 k-points): 35 s on 16 vCPUs (Intel Xeon).", "r²SCAN+rVV10 single point (54 atoms, 80 k-points): 57 s on 16 vCPUs (Intel Xeon).", "Together these used 25 vCPU-minutes."]}}